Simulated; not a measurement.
{"series": "Capture at the (0/-1) level of O_i in bixbyite In₂O₃, alone and with a neighbouring defect", "what_changes": "the neighbour", "about": "These values are gathered from the members' own records, and the series may have further members that aren't given here. A pair of members is compared in the methods that have both. The methods disagree on it if two put it in opposite orders, each by more than any stated margin, and it's otherwise too close to tell if one is within that margin. Signs are counted likewise. A percentage is null where the mean size is within the margin. Agreement between methods doesn't show that they're right.", "quantities": [{"quantity": "the level above the valence band, in eV", "methods_and_checks": ["DFT, in supercells of 120 to 224 sites, with the screened hybrid HSE06, r²SCAN with 1/ε∞ of exact exchange (DD-r²SCAN), the middle-range hybrid HISS and plain r²SCAN. Each has its own band edges and its own curves, along the line between the two charges' minima. A small v is a vacancy. HSE06's levels passed their lab check, missing 55 measured ones, mostly in Si, Ge and GaN, by 0.13 eV on average (10% of the gap), while HISS's and r²SCAN's failed it. HSE06's differences within a host missed by 0.14 eV, nearly their own mean size, its only three in oxides were about 0.4 eV too shallow, and no gate oxide or silicon nitride was checked."], "members": [{"member": "H_i–O_i", "note": "0 is never the stable charge.", "HSE06": 1.59, "DD-r²SCAN": 2.15, "HISS": 2.08, "r²SCAN": 0.97}, {"member": "Ti_In–O_i", "note": "It lies on site 2 of In's 2 kinds (6 O at a mean 2.19 Å in the crystal). 0 is never the stable charge. Its own record has further notes.", "HSE06": 1.79, "DD-r²SCAN": 2.24, "HISS": 2.11, "r²SCAN": 1.2}, {"member": "Zr_In–O_i", "note": "It lies on site 2 of In's 2 kinds (6 O at a mean 2.19 Å in the crystal). 0 is never the stable charge. Its own record has further notes.", "HSE06": 1.74, "DD-r²SCAN": 2.21, "HISS": 2.12, "r²SCAN": 1.1}, {"member": "Sn_In–O_i", "note": "It lies on site 2 of In's 2 kinds (6 O at a mean 2.19 Å in the crystal). 0 is never the stable charge. Its own record has further notes.", "HSE06": 1.61, "DD-r²SCAN": 2.13, "HISS": 2.05, "r²SCAN": 0.98}, {"member": "Hf_In–O_i", "note": "It lies on site 2 of In's 2 kinds (6 O at a mean 2.19 Å in the crystal). 0 is never the stable charge. Its own record has further notes.", "HSE06": 1.75, "DD-r²SCAN": 2.23, "HISS": 2.14, "r²SCAN": 1.12}], "agreement": {"margin": 0.03, "all methods": {"on_each_member's_sign": {"agree": 5, "disagree": 0}, "on_each_pair's_order": {"agree": 5, "disagree": 0, "too_close_to_tell": 5}}, "DD-r²SCAN against HSE06": {"on_each_member's_sign": {"agree": 5, "disagree": 0}, "on_each_pair's_order": {"agree": 6, "disagree": 0, "too_close_to_tell": 4}, "mean_difference": 0.496, "mean_absolute_difference_as_percent_of_the_mean_size": 29.2, "mean_absolute_difference_in_changes_between_members_as_percent_of_their_mean_size": 50.0}, "HISS against HSE06": {"on_each_member's_sign": {"agree": 5, "disagree": 0}, "on_each_pair's_order": {"agree": 5, "disagree": 0, "too_close_to_tell": 5}, "mean_difference": 0.404, "mean_absolute_difference_as_percent_of_the_mean_size": 23.8, "mean_absolute_difference_in_changes_between_members_as_percent_of_their_mean_size": 74.1}, "r²SCAN against HSE06": {"on_each_member's_sign": {"agree": 5, "disagree": 0}, "on_each_pair's_order": {"agree": 8, "disagree": 0, "too_close_to_tell": 2}, "mean_difference": -0.622, "mean_absolute_difference_as_percent_of_the_mean_size": 36.7, "mean_absolute_difference_in_changes_between_members_as_percent_of_their_mean_size": 20.4}}}, {"quantity": "the mean of the two charges' relaxation energies, in eV", "methods_and_checks": ["DFT, in supercells of 120 to 224 sites, with the screened hybrid HSE06, r²SCAN with 1/ε∞ of exact exchange (DD-r²SCAN), the middle-range hybrid HISS and plain r²SCAN. Each has its own band edges and its own curves, along the line between the two charges' minima. A small v is a vacancy. These missed their lab check: 20 in HSE06, mostly in GaN, were too large by 0.17 eV on average (53% of their mean), as an offset and not a factor, though changes within a host were good to 28%."], "members": [{"member": "H_i–O_i", "note": "0 is never the stable charge. r²SCAN's rests on an extended curve.", "HSE06": 1.21, "DD-r²SCAN": 1.35, "HISS": 1.47, "r²SCAN": 0.95}, {"member": "Ti_In–O_i", "note": "It lies on site 2 of In's 2 kinds (6 O at a mean 2.19 Å in the crystal). 0 is never the stable charge. Its own record has further notes.", "HSE06": 1.6, "DD-r²SCAN": 1.72, "HISS": 1.87, "r²SCAN": 1.22}, {"member": "Zr_In–O_i", "note": "It lies on site 2 of In's 2 kinds (6 O at a mean 2.19 Å in the crystal). 0 is never the stable charge. Its own record has further notes.", "HSE06": 1.54, "DD-r²SCAN": 1.64, "HISS": 1.77, "r²SCAN": 1.18}, {"member": "Sn_In–O_i", "note": "It lies on site 2 of In's 2 kinds (6 O at a mean 2.19 Å in the crystal). 0 is never the stable charge. Its own record has further notes.", "HSE06": 1.5, "DD-r²SCAN": 1.62, "HISS": 1.77, "r²SCAN": 1.12}, {"member": "Hf_In–O_i", "note": "It lies on site 2 of In's 2 kinds (6 O at a mean 2.19 Å in the crystal). 0 is never the stable charge. Its own record has further notes.", "HSE06": 1.54, "DD-r²SCAN": 1.64, "HISS": 1.78, "r²SCAN": 1.18}], "agreement": {"margin": 0.03, "all methods": {"on_each_member's_sign": {"agree": 5, "disagree": 0}, "on_each_pair's_order": {"agree": 7, "disagree": 0, "too_close_to_tell": 3}}, "DD-r²SCAN against HSE06": {"on_each_member's_sign": {"agree": 5, "disagree": 0}, "on_each_pair's_order": {"agree": 7, "disagree": 0, "too_close_to_tell": 3}, "mean_difference": 0.116, "mean_absolute_difference_as_percent_of_the_mean_size": 7.8, "mean_absolute_difference_in_changes_between_members_as_percent_of_their_mean_size": 12.2}, "HISS against HSE06": {"on_each_member's_sign": {"agree": 5, "disagree": 0}, "on_each_pair's_order": {"agree": 7, "disagree": 0, "too_close_to_tell": 3}, "mean_difference": 0.254, "mean_absolute_difference_as_percent_of_the_mean_size": 17.2, "mean_absolute_difference_in_changes_between_members_as_percent_of_their_mean_size": 13.4}, "r²SCAN against HSE06": {"on_each_member's_sign": {"agree": 5, "disagree": 0}, "on_each_pair's_order": {"agree": 9, "disagree": 0, "too_close_to_tell": 1}, "mean_difference": -0.348, "mean_absolute_difference_as_percent_of_the_mean_size": 23.5, "mean_absolute_difference_in_changes_between_members_as_percent_of_their_mean_size": 31.7}}}, {"quantity": "the classical barrier to capturing an electron, in eV, where the level is in the gap and the curves give one under 2.5", "methods_and_checks": ["DFT, in supercells of 120 to 224 sites, with the screened hybrid HSE06, r²SCAN with 1/ε∞ of exact exchange (DD-r²SCAN), the middle-range hybrid HISS and plain r²SCAN. Each has its own band edges and its own curves, along the line between the two charges' minima. A small v is a vacancy. These missed their lab check: half of 16 in HSE06 were 0.12 to 2.3 eV where the measured activation energy is under 0.09, so a high one doesn't show that the real capture is slow."], "members": [{"member": "H_i–O_i", "note": "0 is never the stable charge.", "HSE06": 0.02, "DD-r²SCAN": 0.0, "HISS": 0.0, "r²SCAN": 0.03}, {"member": "Ti_In–O_i", "note": "It lies on site 2 of In's 2 kinds (6 O at a mean 2.19 Å in the crystal). 0 is never the stable charge. Its own record has further notes.", "DD-r²SCAN": 0.06, "HISS": 0.06}, {"member": "Zr_In–O_i", "note": "It lies on site 2 of In's 2 kinds (6 O at a mean 2.19 Å in the crystal). 0 is never the stable charge. Its own record has further notes.", "DD-r²SCAN": 0.05, "HISS": 0.05}, {"member": "Sn_In–O_i", "note": "It lies on site 2 of In's 2 kinds (6 O at a mean 2.19 Å in the crystal). 0 is never the stable charge. Its own record has further notes.", "DD-r²SCAN": 0.04, "HISS": 0.05, "r²SCAN": 0.09}, {"member": "Hf_In–O_i", "note": "It lies on site 2 of In's 2 kinds (6 O at a mean 2.19 Å in the crystal). 0 is never the stable charge. Its own record has further notes.", "DD-r²SCAN": 0.05, "HISS": 0.05}]}, {"quantity": "the classical barrier to capturing a hole, in eV, where the level is in the gap and the curves give one under 2.5", "methods_and_checks": ["DFT, in supercells of 120 to 224 sites, with the screened hybrid HSE06, r²SCAN with 1/ε∞ of exact exchange (DD-r²SCAN), the middle-range hybrid HISS and plain r²SCAN. Each has its own band edges and its own curves, along the line between the two charges' minima. A small v is a vacancy. These missed their lab check: half of 16 in HSE06 were 0.12 to 2.3 eV where the measured activation energy is under 0.09, so a high one doesn't show that the real capture is slow."], "members": [{"member": "H_i–O_i", "note": "0 is never the stable charge. HSE06's, DD-r²SCAN's, HISS's and r²SCAN's rest on an extended curve.", "HSE06": 0.09, "r²SCAN": 0.01}, {"member": "Ti_In–O_i", "note": "It lies on site 2 of In's 2 kinds (6 O at a mean 2.19 Å in the crystal). 0 is never the stable charge. Its own record has further notes. HSE06's, HISS's and r²SCAN's rest on an extended curve.", "HSE06": 0.08, "HISS": 0.09, "r²SCAN": 0.03}, {"member": "Zr_In–O_i", "note": "It lies on site 2 of In's 2 kinds (6 O at a mean 2.19 Å in the crystal). 0 is never the stable charge. Its own record has further notes. r²SCAN's rests on an extended curve.", "r²SCAN": 0.04}, {"member": "Sn_In–O_i", "note": "It lies on site 2 of In's 2 kinds (6 O at a mean 2.19 Å in the crystal). 0 is never the stable charge. Its own record has further notes. HSE06's, HISS's and r²SCAN's rest on an extended curve.", "r²SCAN": 0.03}, {"member": "Hf_In–O_i", "note": "It lies on site 2 of In's 2 kinds (6 O at a mean 2.19 Å in the crystal). 0 is never the stable charge. Its own record has further notes. r²SCAN's rests on an extended curve.", "r²SCAN": 0.04}]}]}